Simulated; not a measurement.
{"formula": "MnTi4Se8", "space_group": "R-3m", "property": "band gap", "method": {"name": "HSE06, without phonons or spin–orbit coupling", "program": "dft", "known_error": "In our tests on 44 magnetic insulators of 3d metals, HSE06 missed the measured gap, mostly an edge of absorption, by 0.7 eV on average, and was usually too wide."}, "notes": ["Whether the gap is direct is judged in the zone of the magnetic cell, which is twice as large as the crystal's primitive cell and folds its bands.", "HSE06 can hold up moments and open a false gap in a compound that is really a metal, as many with one d electron or a mixed valence are.", "The remaining notes are on the crystal's structure and ground state.", "Without a U, r²SCAN can turn an insulating sulfide or selenide with moments into a metal, as r²SCAN did GaV₄S₈ in our tests, though most such metals had no gap in HSE06 either.", "r²SCAN can give a metal moments that are too large, or that the real one lacks, and can choose the wrong order."], "caution": "Some of these results are doubtful; see the notes after them.", "values": {"band_gap_eV": 0.19, "gap_type": "indirect", "least_direct_gap_eV": 0.29}, "structure": {"cell": {"a": 7.198, "c": 19.149}, "sites": [["Mn", "3a", 0, 0, 0], ["Ti", "3b", 0, 0, 0.5], ["Ti", "9d", 0.5, 0, 0.5], ["Se", "6c", 0, 0, 0.2447], ["Se", "18h", 0.1661, 0.8339, 0.5802]], "relaxed_in": "r²SCAN", "starting_structure": "a calculated one from the Alexandria database"}, "ground_state": {"method": "r²SCAN", "program": "dft", "energy_above_hull_meV_per_atom": 33, "band_gap_eV": 0.0, "magnetic_order": "antiferromagnetic", "kind_of_order_is_decided_in_this_method": false}, "notes_on_the_results": {"notes": ["HSE06's state is the lower of two that were found with the d or f orbitals filled differently, by 13 meV per atom.", "The remaining notes are on the crystal's structure and ground state.", "The crystal lies 33 meV per atom above another structure of this formula, one built by analogy with a form of FeTi₄Se₈, in space group C2/m.", "The magnetic order is undecided, since the lowest states are too close to rank with confidence.", "In its magnetic order, a distortion shifts atoms by up to 0.09 Å, which is averaged out in the structure that is given."]}, "run_times": {"this_property": ["HSE06 single point with band energies, 4 runs (26 atoms, 32 k-points, spin-polarised): from 5.1 min (bands at 4 k-points) to 6.4 min (bands at 7 k-points) on 32 vCPUs (Intel Xeon), summing to 23 min.", "PBEsol+U single point, 7 runs (26 atoms, 4 k-points, spin-polarised): 18 s to 10 min each on 4 vCPUs (Intel Xeon), summing to 23 min.", "PBEsol+U search for the lowest filling of the orbitals (26 atoms, 4 k-points, spin-polarised, light settings): 24 min on 4 vCPUs (Intel Xeon).", "PBEsol+U single point, 2 runs (26 atoms, 4 k-points, spin-polarised): 32 s to 2.0 min each on 4 vCPUs (Intel Xeon).", "Together these used 16 vCPU-hours."]}}